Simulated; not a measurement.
{"formula": "ZrVMo", "space_group": "Imma", "property": "magnetic ground state among collinear orders", "method": {"name": "r²SCAN", "program": "dft", "known_error": "On metals of V to Ni other than oxides and halides in our tests, it told rightly whether a magnet has a net moment or is an antiferromagnet in 82 of 96, made strong magnets' net moments 14% too large on average, and gave moments to 13 of 22 that have no magnetic order. Its competing phases and elements may have used any of our builds. Put on one zero, their energies agreed within 0.13 meV per atom in nine of ten, but about one magnetic run in fifty ended in another state."}, "notes": ["The moments are spins alone, and a site's is that within a sphere whose radius is about 0.4 of its atom's shortest bond.", "Plain r²SCAN's moments in the antiferromagnetic metals that we tested were about right where the measured ones are large, but 1 to 2 μB too high where those are about 2 μB or less. Plain r²SCAN also gives moments, small or large, to many metals that have no magnetic order."], "caution": "Some of these results are doubtful; see the notes after them.", "structure": {"cell": {"a": 5.215, "b": 5.374, "c": 7.436}, "sites": [["Zr", "4e", 0, 0.25, 0.6248], ["V", "4a", 0, 0, 0], ["Mo", "4c", 0.25, 0.25, 0.25]], "relaxed_in": "r²SCAN", "starting_structure": "a calculated one from the Materials Project"}, "values": {"magnetic_order": "antiferromagnetic", "kind_of_order_is_decided_in_this_method": true, "net_moment_μB_per_formula_unit": 0.0, "site_moments_μB": {"V": [0.58, -0.58]}, "list_of_orders": [{"order": "the ground state's order (spins opposed in all of the V–V pairs at 2.68 Å)", "energy_meV_per_magnetic_atom": -4.8}, {"order": "parallel spins (0.2 μB on V)", "energy_meV_per_magnetic_atom": -1.0}, {"order": "no moments", "energy_meV_per_magnetic_atom": 0}]}, "ground_state": {"method": "r²SCAN", "program": "dft", "energy_above_hull_meV_per_atom": 0}, "notes_on_the_results": {"notes": ["By their coarse meshes of k-points, the list's energies can be several meV off.", "Spins are opposed in all of the V–V pairs at 2.69 Å. The spins form alternating (011) layers, 2.2 Å apart. DFT often gives a metal weak moments that the real one lacks, so this one's may not be real.", "This is the lowest state found from nine collinear starts. The list's distances and energies, per V, are from rougher runs with fewer k-points, on the structure relaxed from parallel spins. With the full k-points, and relaxed only where that promised a gain, this state lies 5.1 meV per V below parallel spins."]}}